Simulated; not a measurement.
{"formula": "Zr2Pd2Sn", "space_group": "P4/mbm", "property": "Bader charges", "method": {"name": "r²SCAN, with Bader's analysis of the density", "program": "our DFT code", "known_error": "In our tests on over 100 crystals, our DFT code's and VASP's mean charges of an element differed by 0.01 e in the median, and by about 0.3 e at most, in perchlorates, where our DFT code's match a calculation with all the electrons."}, "notes": ["A Bader charge is not an oxidation state: in a salt it's usually smaller, and in an alloy it also counts how the atoms share the space.", "Our own script averages the atoms' charges, and gives any maximum of the density on a bond between two like atoms of a non-metal or metalloid to those atoms.", "Electrons between the atoms, as in an electride, count as an atom's unless the density has a maximum there.", "The values leave out spin–orbit coupling."], "structure": {"cell": {"a": 7.454, "c": 3.477}, "sites": [["Zr", "4g", 0.1708, 0.6708, 0], ["Pd", "4h", 0.3716, 0.8716, 0.5], ["Sn", "2b", 0, 0, 0.5]], "relaxed_in": "r²SCAN", "starting_structure": "a calculated one from the Alexandria database"}, "values": {"mean_charges_e": {"Zr": 1.64, "Pd": -1.43, "Sn": -0.42}, "mean_basin_volumes_Å3": {"Zr": 14.3, "Pd": 21.6, "Sn": 24.8}}, "ground_state": {"method": "r²SCAN", "program": "our DFT code", "energy_above_hull_meV_per_atom": 64, "magnetic_order": "none"}, "notes_on_the_results": {"notes": ["The remaining notes are on the crystal's structure and ground state.", "Another structure of this formula, one built by analogy in space group P4_2/mnm, lies 24 meV per atom below the crystal."]}, "run_times": {"this_property": ["Our DFT code, r²SCAN single point with Bader charges (10 atoms, 448 k-points): 22 s on 4 vCPUs (AMD EPYC)."]}}